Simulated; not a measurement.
{"series": "Loss of Me from BMeZ2 as a radical, in the gas", "what_changes": "the ligand Z, which stays", "about": "These values are gathered from the members' own records, and the series may have further members that aren't given here. A pair of members is compared in the methods that have both. The methods disagree on it if two put it in opposite orders, each by more than any stated margin, and it's otherwise too close to tell if one is within that margin. Signs are counted likewise. A percentage is null where the mean size is within the margin. Agreement between methods doesn't show that they're right.", "quantities": [{"quantity": "the reaction's enthalpy at 298 K, in kJ/mol", "methods_and_checks": ["Single points, in Gaussian bases, on PBE0-D3(BJ) structures, with shared vibrational and spin–orbit terms. CCSD(T) is in a triple-zeta basis, with MP2's correction to quadruple zeta. A member may never have been made. The check that follows covers only the members that are marked as within it. On 36 measured main-group bond enthalpies (nearly all to H, halogens or alkyls, and none of them to Ga or In), ωB97M-V is off by a mean of 10 kJ/mol (3.1%), and passes the marks that were set beforehand."], "members": [{"member": "BH2Me (Z = H)", "ωB97M-V": 450.5, "PBE0-D3(BJ)": 436.0, "r²SCAN-D4": 415.6, "ωB97M(2)": 446.3, "CCSD(T)": 435.4}, {"member": "BMe3 (Z = Me)", "ωB97M-V": 439.2, "PBE0-D3(BJ)": 420.7, "r²SCAN-D4": 399.6, "ωB97M(2)": 437.4, "CCSD(T)": 428.7}, {"member": "BMeF2 (Z = F)", "ωB97M-V": 467.6, "PBE0-D3(BJ)": 448.7, "r²SCAN-D4": 428.3, "ωB97M(2)": 462.7, "CCSD(T)": 455.7}, {"member": "BMeCl2 (Z = Cl)", "ωB97M-V": 452.1, "PBE0-D3(BJ)": 432.6, "r²SCAN-D4": 409.3, "ωB97M(2)": 449.0, "CCSD(T)": 437.9}, {"member": "BMe(NH2)2 (Z = NH2, amido)", "ωB97M-V": 446.3, "PBE0-D3(BJ)": 425.4, "r²SCAN-D4": 403.6, "ωB97M(2)": 443.5, "CCSD(T)": 435.6}, {"member": "BMe(NMe2)2 (Z = NMe2, dimethylamido)", "ωB97M-V": 429.2, "PBE0-D3(BJ)": 406.0, "r²SCAN-D4": 384.4, "ωB97M(2)": 425.1, "CCSD(T)": 416.7}, {"member": "BMe(OH)2 (Z = OH, hydroxo)", "ωB97M-V": 447.5, "PBE0-D3(BJ)": 428.9, "r²SCAN-D4": 407.8, "ωB97M(2)": 445.0, "CCSD(T)": 437.2}, {"member": "BMe(OMe)2 (Z = OMe, methoxo)", "ωB97M-V": 452.7, "PBE0-D3(BJ)": 430.7, "r²SCAN-D4": 411.7, "ωB97M(2)": 448.4, "CCSD(T)": 440.8}], "agreement": {"margin": 4.0, "all methods": {"on_each_member's_sign": {"agree": 8, "disagree": 0}, "on_each_pair's_order": {"agree": 18, "disagree": 1, "too_close_to_tell": 9}}, "PBE0-D3(BJ) against ωB97M-V": {"on_each_member's_sign": {"agree": 8, "disagree": 0}, "on_each_pair's_order": {"agree": 21, "disagree": 0, "too_close_to_tell": 7}, "mean_difference": -19.5, "mean_absolute_difference_as_percent_of_the_mean_size": 4.4, "mean_absolute_difference_in_changes_between_members_as_percent_of_their_mean_size": 24.1}, "r²SCAN-D4 against ωB97M-V": {"on_each_member's_sign": {"agree": 8, "disagree": 0}, "on_each_pair's_order": {"agree": 20, "disagree": 0, "too_close_to_tell": 8}, "mean_difference": -40.6, "mean_absolute_difference_as_percent_of_the_mean_size": 9.1, "mean_absolute_difference_in_changes_between_members_as_percent_of_their_mean_size": 27.3}, "ωB97M(2) against ωB97M-V": {"on_each_member's_sign": {"agree": 8, "disagree": 0}, "on_each_pair's_order": {"agree": 20, "disagree": 0, "too_close_to_tell": 8}, "mean_difference": -3.46, "mean_absolute_difference_as_percent_of_the_mean_size": 0.8, "mean_absolute_difference_in_changes_between_members_as_percent_of_their_mean_size": 10.1}, "CCSD(T) against ωB97M-V": {"on_each_member's_sign": {"agree": 8, "disagree": 0}, "on_each_pair's_order": {"agree": 19, "disagree": 0, "too_close_to_tell": 9}, "mean_difference": -12.1, "mean_absolute_difference_as_percent_of_the_mean_size": 2.7, "mean_absolute_difference_in_changes_between_members_as_percent_of_their_mean_size": 16.1}}}, {"quantity": "the length of the bond that breaks, in Å", "methods_and_checks": ["Relaxed in PBE0-D3(BJ), in the DFT code. On 33 measured gas-phase bond lengths, PBE0-D3(BJ) is off by a mean of 0.009 Å (0.5%), and passes the marks that were set beforehand."], "members": [{"member": "BH2Me (Z = H)", "PBE0-D3(BJ)": 1.548}, {"member": "BMe3 (Z = Me)", "PBE0-D3(BJ)": 1.568}, {"member": "BMeF2 (Z = F)", "PBE0-D3(BJ)": 1.554}, {"member": "BMeCl2 (Z = Cl)", "PBE0-D3(BJ)": 1.551}, {"member": "BMe(NH2)2 (Z = NH2, amido)", "PBE0-D3(BJ)": 1.581}, {"member": "BMe(NMe2)2 (Z = NMe2, dimethylamido)", "PBE0-D3(BJ)": 1.588}, {"member": "BMe(OH)2 (Z = OH, hydroxo)", "PBE0-D3(BJ)": 1.57}, {"member": "BMe(OMe)2 (Z = OMe, methoxo)", "PBE0-D3(BJ)": 1.57}]}]}